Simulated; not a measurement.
{"formula": "Cd2CP2O6Cl2·5H2O", "space_group": "P-1", "property": "Bader charges", "method": {"name": "r²SCAN+rVV10, with Bader's analysis of the density", "program": "our DFT code", "known_error": "In our tests on over 100 crystals, our DFT code's and VASP's mean charges of an element differed by 0.01 e in the median, and by about 0.3 e at most, in perchlorates, where our DFT code's match a calculation with all the electrons."}, "notes": ["Sites are numbered by element in the order of the structure's list, and are given only where an element's atoms differ by 0.05 e or more.", "A Bader charge is not an oxidation state: in a salt it's usually smaller, and in an alloy it also counts how the atoms share the space.", "Our own script averages the atoms' charges, and gives any maximum of the density on a bond between two like atoms of a non-metal or metalloid to those atoms.", "The remaining notes are on the crystal's structure and ground state.", "The gap in r²SCAN+rVV10 is typically 20 to 30% too narrow, by our tests."], "structure": {"cell": {"a": 5.639, "b": 9.442, "c": 12.225, "alpha": 77.09, "beta": 82.26, "gamma": 74.2}, "sites": [["Cd", "2i", 0.1321, 0.079, 0.2514], ["Cd", "2i", 0.2594, 0.3931, 0.9234], ["H", "2i", 0.0642, 0.8267, 0.963], ["H", "2i", 0.1267, 0.175, 0.6141], ["H", "2i", 0.2469, 0.7428, 0.8771], ["H", "2i", 0.2065, 0.279, 0.5023], ["H", "2i", 0.2229, 0.8541, 0.5644], ["H", "2i", 0.2656, 0.0493, 0.4639], ["H", "2i", 0.3798, 0.7954, 0.6703], ["H", "2i", 0.3912, 0.9376, 0.8793], ["H", "2i", 0.4565, 0.91, 0.4242], ["H", "2i", 0.5179, 0.0621, 0.8942], ["C", "2i", 0.159, 0.5574, 0.265], ["P", "2i", 0.1351, 0.7515, 0.1807], ["P", "2i", 0.3021, 0.401, 0.1889], ["O", "2i", 0.0463, 0.232, 0.9063], ["O", "2i", 0.0395, 0.8547, 0.2644], ["O", "2i", 0.1432, 0.8434, 0.8852], ["O", "2i", 0.1216, 0.421, 0.0998], ["O", "2i", 0.2133, 0.8154, 0.6454], ["O", "2i", 0.2402, 0.1771, 0.5443], ["O", "2i", 0.2802, 0.9641, 0.4265], ["O", "2i", 0.3218, 0.2561, 0.2751], ["O", "2i", 0.3917, 0.759, 0.1272], ["O", "2i", 0.4463, 0.5789, 0.8639], ["O", "2i", 0.4498, 0.0411, 0.1166], ["Cl", "2i", 0.1509, 0.4579, 0.6873], ["Cl", "2i", 0.3171, 0.5311, 0.3886]], "relaxed_in": "r²SCAN+rVV10", "starting_structure": "a measured one from the Crystallography Open Database"}, "values": {"mean_charges_e": {"Cd": 1.44, "H": 0.64, "C": -0.83, "P": 3.68, "O": -1.39, "Cl": -0.22}, "charges_of_unlike_sites_e": {"H1": 0.65, "H2": 0.66, "H3": 0.64, "H4": 0.6, "H5": 0.63, "H6": 0.64, "H7": 0.64, "H8": 0.64, "H9": 0.64, "H10": 0.64, "O1": -1.51, "O2": -1.51, "O3": -1.26, "O4": -1.5, "O5": -1.25, "O6": -1.24, "O7": -1.25, "O8": -1.51, "O9": -1.52, "O10": -1.52, "O11": -1.25}, "mean_basin_volumes_Å3": {"Cd": 14.9, "H": 1.8, "C": 9.3, "P": 3.4, "O": 16.8, "Cl": 26.5}}, "ground_state": {"method": "r²SCAN+rVV10", "program": "our DFT code", "energy_above_hull_meV_per_atom": 144, "magnetic_order": "none"}, "run_times": {"this_property": ["Our DFT code, r²SCAN+rVV10 single point with Bader charges (56 atoms, 80 k-points): 49 s on 16 vCPUs (AMD EPYC)."]}}